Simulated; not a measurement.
{"formula": "C8F8", "space_group": "I4_1/a", "property": "effective masses", "method": {"name": "r²SCAN+rVV10 without spin–orbit coupling or phonons, as the bare bands' conductivity masses, averaged over each edge's carriers at 300 K", "program": "The DFT code and BoltzTraP2 26.3.1"}, "notes": ["A carrier's mass is the harmonic mean over directions.", "The distance to the next band is the least at one k-point, among the states within 0.1 eV of the edge.", "A density-of-states mass gives the effective density of states at 300 K, and can lie under the conductivity mass where a band isn't parabolic.", "Values are capped at 50 mₑ. A heavier mass is only rough, and the interpolation's noise can make it far too light.", "Coordinates of k are in the reciprocal axes of the conventional cell.", "The remaining notes are on the crystal's structure and ground state.", "In a crystal of molecules, the gap in r²SCAN+rVV10 was typically 35 to 45% narrower than by G₀W₀ in our tests."], "values": {"electron_mass_mₑ": 27, "electron_masses_by_direction_mₑ": {"in the ab plane": 26, "along c": 30}, "electron_density_of_states_mass_mₑ": 19, "effective_density_of_conduction_states_at_300_K_per_cm3": 2e+21, "conduction_bottom_at": "near k = (0.33, 0.53, 0)", "distance_to_the_next_conduction_band_eV": 0.0, "hole_mass_mₑ": 9.5, "hole_masses_by_direction_mₑ": {"in the ab plane": 6.5, "along c": "over 50"}, "hole_density_of_states_mass_mₑ": 9.9, "effective_density_of_valence_states_at_300_K_per_cm3": 7.8e+20, "valence_top_at": "Γ", "distance_to_the_next_valence_band_eV": 0.0}, "structure": {"origin_choice": 2, "cell": {"a": 8.367, "c": 21.547}, "sites": [["C", "16f", 0.0244, 0.159, 0.2197], ["C", "16f", 0.0249, 0.1702, 0.3982], ["C", "16f", 0.0255, 0.1706, 0.2892], ["C", "16f", 0.0523, 0.0872, 0.3433], ["F", "16f", 0.0458, 0.0989, 0.4525], ["F", "16f", 0.0882, 0.4383, 0.195], ["F", "16f", 0.1015, 0.4367, 0.6549], ["F", "16f", 0.1237, 0.4133, 0.0595]], "relaxed_in": "r²SCAN+rVV10", "starting_structure": "a measured one from the Crystallography Open Database"}, "ground_state": {"method": "r²SCAN+rVV10", "program": "dft", "energy_above_hull_meV_per_atom": 330, "magnetic_order": "none"}, "notes_on_the_results": {"notes": ["Holes, whose edge lies at Γ: 6.47 mₑ in the ab plane and 160 along c, with a harmonic mean of 9.51. Their density-of-states mass, with all bands and valleys, is 9.88 mₑ. At the edge's own wavevector, the next band lies 0.02 eV lower. Among the states within 0.1 eV of the edge, that vertical distance falls to zero.", "The remaining notes are on the crystal's structure and ground state.", "Its volume ends 7% smaller than in the measured structure from which it began. The calculation leaves out thermal and zero-point expansion."], "on_the_method": {"known_error": "We have no test on crystals of molecules or on bands as narrow as its electrons' and holes', whose masses depend strongly on the functional, and whose real carriers often hop as small polarons."}}, "run_times": {"this_property": ["r²SCAN+rVV10 single point with band energies, 6 runs (64 atoms, 16 k-points): from 13 s (bands at 2 k-points) to 3.9 min (bands at 320 k-points) on 16 vCPUs (Intel Xeon), summing to 9.3 min.", "BoltzTraP2, band interpolation and Boltzmann transport (64 atoms, 16 bands, 112 irreducible k-points): 6 s on 4 vCPUs (AMD EPYC).", "Together these used 2.5 vCPU-hours."]}}